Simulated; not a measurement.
{"formula": "Sr3Cu3(PO4)4", "space_group": "P2_1/c", "property": "core-level shift in X-ray photoemission", "of": {"line": "O 1s", "reference": "IrO₂, in space group 136"}, "method": {"name": "r²SCAN without spin–orbit coupling, with a core electron taken out of one atom in a supercell of 104 atoms, and the valence electrons relaxed (ΔSCF). Our own script subtracts the reference crystal's result", "program": "VASP 6.6.1, with our DFT code and pydefect 0.10.1 for a charged supercell's images", "known_error": "Our only tests on magnets were ten lines of Fe, Co, Ni, NiO, Co₃Sn₂S₂, CuBi₂O₄ and VN (to which r²SCAN gives moments), of which divalent Cu's lay 1.5 eV below the measured one, and the others from 0.7 below to 0.4 above, while in ionic oxides without moments most lines were about 1 eV too high."}, "notes": ["The hole leaves the supercell charged. The screening part includes a correction of +0.52 eV for its periodic images, with the electrons' permittivity of 3.0 to 3.6 that our DFT code gives in PBEsol+U.", "Counted from the valence band's top, as the known error's measurements of such crystals are too, a shift tells as much of that top as of the atom's charge. Counted from the Fermi level, as most spectra are, the line would lie higher by up to that top's real distance from the conduction band. The top is r²SCAN's, whose error differs between kinds of state, so a small shift between two crystals with unlike tops may be the functional's.", "The sites of O are numbered as the structure lists them, and a value without a site is the mean over its atoms.", "A positive shift is a higher binding energy than the reference's. The initial-state part is from the level's depth in the ground state, and the screening part is positive where the hole is screened less well than in the reference. Satellites, vibrations and surfaces are left out.", "The level's depth is from the crystal's own cell, and the screening part from two runs of the supercell with the same settings, with the hole and without. There the hole's atom is a species of its own, and the others may have softer PAW files.", "The reference was calculated at its measured structure.", "The remaining notes are on the crystal's structure and ground state.", "r²SCAN can choose the wrong magnetic order, or give one to a crystal that really has none."], "caution": "The crystal's structure or ground state is in some doubt; see the notes after the results.", "structure": {"cell": {"a": 9.23, "b": 4.936, "c": 17.338, "beta": 119.78}, "sites": [["Sr", "2a", 0, 0, 0], ["Sr", "4e", 0.3067, 0.034, 0.2638], ["Cu", "2d", 0.5, 0, 0.5], ["Cu", "4e", 0.2061, 0.5349, 0.3789], ["P", "4e", 0.0333, 0.5234, 0.1637], ["P", "4e", 0.4387, 0.5115, 0.5871], ["O", "4e", 0.0213, 0.6698, 0.6439], ["O", "4e", 0.0935, 0.1322, 0.6094], ["O", "4e", 0.1364, 0.5752, 0.85], ["O", "4e", 0.1749, 0.0165, 0.7625], ["O", "4e", 0.2697, 0.5674, 0.5036], ["O", "4e", 0.4256, 0.1904, 0.9191], ["O", "4e", 0.4358, 0.5888, 0.6709], ["O", "4e", 0.4928, 0.212, 0.5922]], "relaxed_in": "r²SCAN", "starting_structure": "a calculated one from the Materials Project"}, "values": {"binding_energy_from_the_valence_band_top_eV": 529.9, "binding_energy_shift_eV": -0.1, "initial_state_part_eV": -2.52, "screening_part_eV": 2.42, "binding_energy_from_the_valence_band_top_by_site_eV": {"O1": 529.71, "O2": 529.31, "O3": 529.63, "O4": 529.91, "O5": 530.22, "O6": 530.38, "O7": 529.83, "O8": 530.23}, "binding_energy_shift_by_site_eV": {"O1": -0.29, "O2": -0.69, "O3": -0.37, "O4": -0.09, "O5": 0.22, "O6": 0.38, "O7": -0.17, "O8": 0.23}, "initial_state_part_by_site_eV": {"O1": -2.75, "O2": -3.28, "O3": -2.69, "O4": -2.45, "O5": -2.24, "O6": -1.83, "O7": -2.75, "O8": -2.15}, "screening_part_by_site_eV": {"O1": 2.46, "O2": 2.59, "O3": 2.32, "O4": 2.36, "O5": 2.46, "O6": 2.21, "O7": 2.58, "O8": 2.38}, "counted_from": "the valence band's top", "reference_counted_from": "the Fermi level"}, "ground_state": {"method": "r²SCAN", "program": "our DFT code", "energy_above_hull_meV_per_atom": 6, "magnetic_order": "ferrimagnetic", "kind_of_order_is_decided_in_this_method": false}, "notes_on_the_results": {"notes": ["The spins were started in the crystal's ferrimagnetic order. The reference, IrO₂, is calculated with no moments allowed, so any shift includes what the moments themselves do. With the hole, the moments of other atoms changed markedly, which they may have no time to do in photoemission, so the energy may be too low.", "The remaining notes are on the crystal's structure and ground state.", "The magnetic order is undecided, since the lowest states are too close to rank with confidence.", "Without a U, the gap in r²SCAN of a compound with moments on an open d shell can be several times too narrow."]}, "run_times": {"this_property": ["Our DFT code, PBEsol+U DFPT permittivity and Born charges with their ground state (52 atoms, 30 k-points, further k-points of its own for the field's response, spin-polarised): 4.0 min on 16 vCPUs (AMD EPYC).", "pydefect, image-charge correction: 2 s on 4 vCPUs (AMD EPYC).", "Its runs, timed or not, include those on its reference."]}}